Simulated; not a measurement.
{"formula": "Ba3Sr7Ga4", "space_group": "C2/m", "property": "magnetic ground state among collinear orders", "method": {"name": "r²SCAN", "program": "dft", "known_error": "On metals with no moment on V to Ni or in an f shell in our tests, it told rightly whether a magnet has a net moment or is an antiferromagnet in 4 of 7, gave moments to 7 of 18 that have no magnetic order, and made weak magnets' moments several times too large. Its competing phases and elements may have used any of our builds. Put on one zero, their energies agreed within 0.13 meV per atom in nine of ten, but about one magnetic run in fifty ended in another state."}, "notes": ["The moments are spins alone, and a site's is that within a sphere whose radius is about 0.4 of its atom's shortest bond.", "A label such as Sr3 counts that element's sites, in the structure's order."], "caution": "Some of these results are doubtful; see the notes after them.", "values": {"magnetic_order": "ferromagnetic", "kind_of_order_is_decided_in_this_method": true, "net_moment_μB_per_formula_unit": 1.87, "magnetisation_T": 0.038, "site_moments_μB": {"Sr3": 0.04, "Sr4": 0.03, "Ga1": 0.15, "Ga2": 0.29}, "spin_polarisation_at_fermi_level_percent": -76, "list_of_orders": [{"order": "parallel spins", "energy_meV_per_magnetic_atom": 0}, {"order": "spins opposed in none of the Ga2–Ga2 pairs at 5.45 Å, half at 6.57 Å and half at 9.47 Å", "energy_meV_per_magnetic_atom": 5.8}, {"order": "spins opposed in half of the Ga2–Ga2 pairs at 5.45 Å, all at 6.57 Å and half at 9.47 Å (0.2 μB on Ga)", "energy_meV_per_magnetic_atom": 7.0}, {"order": "spins opposed in none of the Ga2–Ga2 pairs at 5.45 Å, all at 6.57 Å and all at 9.47 Å", "energy_meV_per_magnetic_atom": 7.4}, {"order": "spins opposed in all of the Ga2–Ga2 pairs at 5.45 Å, all at 6.57 Å and none at 9.47 Å", "energy_meV_per_magnetic_atom": 8.1}]}, "structure": {"cell": {"a": 19.64, "b": 5.579, "c": 12.918, "beta": 125.46}, "sites": [["Ba", "2a", 0, 0, 0], ["Ba", "4i", 0.3074, 0, 0.2888], ["Sr", "2c", 0, 0, 0.5], ["Sr", "4i", 0.171, 0, 0.4098], ["Sr", "4i", 0.305, 0, 0.9587], ["Sr", "4i", 0.4905, 0, 0.7321], ["Ga", "4i", 0.1024, 0, 0.8292], ["Ga", "4i", 0.3187, 0, 0.7208]], "relaxed_in": "r²SCAN", "starting_structure": "a calculated one from the Alexandria database"}, "ground_state": {"method": "r²SCAN", "program": "dft", "energy_above_hull_meV_per_atom": 75}, "notes_on_the_results": {"notes": ["By their coarse meshes of k-points, the list's energies can be several meV off.", "The polarisation is averaged over about 0.1 eV, and is negative since it favours the minority spin.", "DFT often gives a metal weak moments that the real one lacks, so this one's may not be real.", "This is the lowest state found from 12 collinear starts. The list's distances and energies, per Ga, are from rougher runs with fewer k-points, on the structure relaxed from parallel spins. With the two compared states relaxed and with the full k-points, the best other state of short period (spins opposed in half of the pairs at 5.45 Å, all at 6.57 Å and half at 9.47 Å) lies 6.5 meV per Ga higher. An order that turns over less often, as with two layers up and two down, or unevenly, as with one spin in four, lies closer to parallel spins, at +5.0 meV per Ga with the full k-points, but isn't counted as the best other state. The list leaves out further states, from +8.5 up.", "It isn't a half-metal: the majority spin has a gap of 0.12 eV, but the Fermi level lies 0.10 eV below it."]}}